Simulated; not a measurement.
{"film": "amorphous Na₂Si₂O₅", "guest": "Rb", "method": "Plane-wave PAW DFT in our DFT code, at Γ, in fixed periodic cells with one added atom of the guest. Many starts were proposed by a learned potential, and r²SCAN found every structure here, with a cutoff of 330 eV, coarse grids and a held total spin. Energies are single points at those structures, with a free spin and the program's search for lower electronic states, in r²SCAN, r²SCAN+rVV10 and PBEsol at 570 eV, and in HSE06 and DD-PBE0 at 510 eV. (The cutoffs are smooth, and the program's warnings quote their upper ends, 10% higher.) Another method may prefer another site, spin or path than r²SCAN's. DD-PBE0 is PBE0 with 1/ε∞ of exact exchange, here 0.44. A full shell with a wide gap was tested for a magnetic state only in r²SCAN. There is no spin–orbit coupling, and no thermal or zero-point term. A cell's highest filled and lowest empty Kohn–Sham levels are given where they lie at the guest, shifted for its images, which can put them outside the gap.", "cells": "The film is modelled by 6 periodic cells, with no surface, which were chosen from 8 for a low energy, a wide gap and few dangling bonds. First the learned potential PET-MAD-S 1.6 quenched them from the melt at a median rate of about 70 K/ps, with springs to keep hot anions from pairing. r²SCAN, in an earlier build of our DFT code, then aged each by keeping whichever of over 100 local disturbances lowered it, and r²SCAN+rVV10 relaxed it to zero stress. This record uses 2 of them.", "check_against_measurements": "We found no measured energy of solution or charge level to check these against. Ten ions' bonds in silica, two silicate glasses and As₂Se₃ were a mean of 3.7% from those in X-ray absorption, and mostly too long, which missed our mark of 3%. The measured ions have compensating charges nearby, which these lack, and six are in a glass of another composition.", "known_errors": "Cells scatter by a median 0.14 eV, and in 10 trials another seed's first search moved the stablest energy by a mean of 0.15 eV (each about 6% of a typical one), and at worst by 0.65 eV. In cells four times as large, 9 energies at charge +1 moved by a mean of 0.02 eV (about 1%), 16 at +2 by 0.10 eV (2%), and 10 at higher charges by 0.25 eV (5%), and at worst by 0.53 eV. About a tenth of charged sites have a potential that is centred away from the guest, and can be further off. VASP's r²SCAN, at the same structures, differed from 21 energies of solution by a mean of 0.04 eV (1.5%). A search twice as hard found a site over 0.1 eV lower for 16 of 81 charges, and ended that much higher for 3. Real films have rarer and deeper sites, and other defects, than a few small cells do, and their density may differ.", "film_alone": {"atoms_in_a_cell": {"Na": 24, "O": 60, "Si": 24}, "density_g_per_cm3": 2.49, "r²SCAN_permittivity_at_Γ_as_a_median_of_three_cells": {"static": 5.92, "optical": 2.27}, "gap_at_Γ_eV": {"r²SCAN": 4.28, "r²SCAN+rVV10": 4.16, "PBEsol": 3.69, "HSE06": 5.36, "DD-PBE0": 8.0}}, "definitions": "An energy of solution is that of moving one atom from its own crystal (bcc Rb, relaxed in each semilocal method on a dense mesh), or from the vacuum, to the lowest site found in a cell. Any electrons go to or from the middle of that method's gap. A real contact sets another Fermi level, and each eV higher adds the charge × 1 eV, so a negative energy needn't mean that the metal dissolves. A charge is the whole cell's, and needn't be the guest's oxidation state. Its images are corrected by Kumagai and Oba's scheme. Charges from 0 to +1 were tried. A learned potential relaxed over 100 starts in a cell, in its voids and its bonds, and at each charge r²SCAN relaxed the lowest few and some others. The guest replaces no atom, so a slow reaction with the film could end lower. A charge has values only if r²SCAN leaves no loose electron, hole or spin in the film in at least half of the cells, though the film's own bonds may take up or give a pair of electrons. A level under 0 or over the gap lies in a band. Two of the film's atoms count as bonded up to 0.33 Å over their covalent radii's sum, unless both are Si, Ge, B or P and they share two or more N, O or C neighbours. A bond is listed as broken or made only if their distance also changes by over 0.5 Å, and a metal's contacts with metals, Si or Ge aren't listed.", "stablest_charge_at_mid-gap": {"r²SCAN": "+1", "r²SCAN+rVV10": "+1", "PBEsol": "+1", "HSE06": "+1", "DD-PBE0": "+1"}, "its_mean_energy_of_solution_eV": {"from_its_crystal": {"r²SCAN": -1.63, "r²SCAN+rVV10": -1.91, "PBEsol": -1.46}, "from_the_free_atom": {"r²SCAN": -2.38, "r²SCAN+rVV10": -2.74, "PBEsol": -2.29, "HSE06": -2.35, "DD-PBE0": -2.76}}, "references'_moments_μB": {"the_free_atom": 1.0}, "methods_agree_on": {"the_sign_from_its_crystal": true, "the_sign_from_the_free_atom": true}, "by_charge": {"+1": {"mean_from_its_crystal_eV": {"r²SCAN": -1.63, "r²SCAN+rVV10": -1.91, "PBEsol": -1.46}, "mean_from_the_free_atom_eV": {"r²SCAN": -2.38, "r²SCAN+rVV10": -2.74, "PBEsol": -2.29, "HSE06": -2.35, "DD-PBE0": -2.76}, "r²SCAN_lowest_sites": {"cell 1": {"from_its_crystal_eV": -1.56, "charge_correction_in_that_eV": 0.27, "film's_bonds_changed": {"broken": {"Na–O": 6}, "made": {"Na–O": 5}}, "neighbours_Å": "O 2.70, O 2.79, O 2.82, O 2.82, O 2.96, O 3.12, O 3.43", "guest's_Bader_charge_e": 0.87, "cell's_moment_μB": 0, "atoms_within_3.6_Å_of_the_guest_xyz": "O -2.14 0.57 -1.54; O 0.49 1.50 2.30; O 2.43 -0.55 -1.33; O 0.57 -2.54 -1.08; O 1.56 2.51 0.11; O -1.57 -0.13 2.69; Si 2.15 -2.08 -1.35; Na -0.52 -0.04 -3.33; O 2.46 -1.28 2.01; Si -0.28 0.63 3.40; Si 1.43 2.72 1.67; Na -2.32 2.65 -0.40"}, "cell 2": {"from_its_crystal_eV": -1.71, "charge_correction_in_that_eV": 0.31, "film's_bonds_changed": {"broken": {"Na–O": 1}, "made": {"Na–O": 1}}, "neighbours_Å": "O 2.78, O 2.88, O 3.04, O 3.05, Na 3.14, O 3.23, O 3.30", "guest's_Bader_charge_e": 0.88, "cell's_moment_μB": 0, "atoms_within_3.6_Å_of_the_guest_xyz": "O 1.97 0.22 -1.95; O -1.05 1.29 2.36; O -0.85 -2.85 0.60; O -1.23 2.06 -1.88; Na -1.92 0.03 -2.48; O 2.78 -0.06 1.63; O -1.82 -2.09 -1.78; Na 2.41 2.16 -1.10; O -3.02 -0.46 1.75"}}}}, "charges_with_no_value": {"0": "In r²SCAN an electron lies in the film, away from the guest, in most or all of the cells."}, "run_times": ["the guest's starting places, by geometry alone, 2 runs: 9 to 13 s each on 4 vCPUs (AMD EPYC 9755).", "relaxations with a learned potential, and not DFT, 8 runs (109 atoms): 4 to 31 s each on one shared H100.", "relaxations at each charge, in r²SCAN at the searches' cutoff, in our DFT code, 2 runs (109 atoms): 28 to 48 s each on one H100.", "single points in r²SCAN, then r²SCAN+rVV10, then PBEsol, with the search for lower states, in our DFT code, 4 runs (108 to 109 atoms): 43 to 116 s each on 8 vCPUs (AMD EPYC, AMD EPYC 9755).", "single points in HSE06, then DD-PBE0, with the search for lower states, in our DFT code, 2 runs (108 atoms): 13 to 14 s each on one H200.", "relaxations at each charge, in r²SCAN at the searches' cutoff, in our DFT code: 2 s on 4 vCPUs (AMD EPYC 9755).", "single points in HSE06, then DD-PBE0, with the search for lower states, in our DFT code, 2 runs (109 atoms): 15 s each on one H100.", "relaxations of the film with the guest taken out, in r²SCAN at the searches' cutoff, in our DFT code, 2 runs (108 atoms): 85 to 129 s each on 4 vCPUs (AMD EPYC 9755).", "single points in r²SCAN, with the search for lower states, in our DFT code (108 atoms): 58 s on 8 vCPUs (AMD EPYC 9755).", "the free atom in r²SCAN, in our DFT code (1 atoms): 24 s on 8 vCPUs (AMD EPYC).", "the free atom in r²SCAN+rVV10, in our DFT code (1 atoms): 31 s on 8 vCPUs (AMD EPYC).", "the free atom in PBEsol, in our DFT code (1 atoms): 10 s on 8 vCPUs (AMD EPYC).", "the free atom in HSE06, in our DFT code (1 atoms): 27 s on 8 vCPUs (AMD EPYC).", "the free atom in DD-PBE0, in our DFT code (1 atoms): 44 s on 8 vCPUs (AMD EPYC).", "the guest's own crystal, relaxed in r²SCAN, in our DFT code (1 atoms): 12 s on 8 vCPUs (AMD EPYC).", "the guest's own crystal, relaxed in r²SCAN+rVV10, in our DFT code (1 atoms): 15 s on 8 vCPUs (AMD EPYC).", "the guest's own crystal, relaxed in PBEsol, in our DFT code (1 atoms): 9 s on 8 vCPUs (AMD EPYC)."]}